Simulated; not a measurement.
{"material": "amorphous SiO₂/largely crystalline HfO₂ with an oxide layer of 75% Nd and 25% Dy", "family": "dipole layers between amorphous silica and largely crystalline hafnia", "design": {"dopant": "Dy", "codopant": "Nd", "share": 75}, "added_cations_1e14_per_cm2": {"Dy": 1.81, "Nd": 5.44}, "method": "Learned potentials made this structure. NEP89 quenched the two films, and PET-MAD relaxed them, and then, with every mass set to 25 u, melted the middle of the stack at 5000 K, held it at 3200 K for 4.5 ps, cooled it to 1400 K in 9 ps and then to 100 K, and relaxed it. r²SCAN in our DFT code at 500 eV (PAW, Γ point, dipole correction) then relaxed it for up to 12 steps, towards 0.12 eV/Å. Atoms tagged 0 stayed where the potentials put them, and those tagged 2 moved as one body. The undoped stacks' and crystalline oxides' values were calculated beforehand in our DFT code, with the same PAW files. A threshold shift is the vacuum step of a blank, which is the same stack with a layer of HfO₂, less this stack's. The learned potential is poor for open 4f shells, so it melted Y in place of Dy, and only the DFT relaxation tells the two apart. There Dy is trivalent, with its 4f electrons held in the core, so their levels are left out of the gap. The learned potential is poor for open 4f shells, so it melted La in place of Nd, and only the DFT relaxation tells the two apart. There Nd is trivalent, with its 4f electrons held in the core, so their levels are left out of the gap.", "check_against_measurements": "This method missed its check: for six elements, differences between mean shifts were 0.32 V off, where 0.25 was allowed and predicting no change gives 0.44. That supports a large change's direction, and not its size. The other quantities are unchecked. Measured with Dy alone, in other stacks: about −0.25 V from a 1 nm cap, of which an unknown share reached the interface (Van Elshocht et al., Journal of Vacuum Science and Technology B 27, 209, 2009). No measured shift was compared for Nd.", "limits": "There is no silicon channel, gate metal or fixed charge, and the layer was put at the interface by hand. The potentials have no explicit long-range electrostatics. PET-MAD's energies favour large dipoles more than r²SCAN's do, so it probably exaggerates differences between layers. The slab's free faces can set its gap. The melt's height is fixed by an assumed volume for each oxide, which the added thickness mostly repeats.", "note": "This is one small glass. Its step scatters from glass to glass by 0.6 to 1.2 V, depending on the layer, so only the mean of many is a prediction. A state's shares are as our DFT code divides it among the atoms, and another division would give other shares.", "caution": "Some of these results are doubtful; see the notes after them.", "zero_of_the_shifts": "The blank only adds HfO₂ to HfO₂, which should shift nothing, yet its vacuum step lies 0.26 ± 0.05 V from that of the stack with no layer, for an unknown cause. So the zero of these shifts is unsure by about that much, and those from the blank were mostly more negative than the measured ones.", "threshold_shift_of_all_cells_V": {"mean": -0.584, "standard_error": 0.072, "cells": 128, "mean_from_the_stack_with_no_layer": -0.319}, "r2SCAN": {"vacuum_step_hafnia_less_silica_eV": -0.031, "slab_gap_eV": 4.056, "highest_filled_state_shares": {"O": 0.95, "Si": 0.01, "Hf": 0.01, "Nd": 0.02, "Dy": 0.01}, "lowest_empty_state_shares": {"O": 0.69, "Si": 0.22, "Hf": 0.01, "Nd": 0.05, "Dy": 0.03}, "threshold_shift_V": -1.81, "largest_force_left_eV_per_angstrom": 0.068, "dopants": {"Dy": {"effective_coordination_number": 4.65, "oxygen_bond_angstrom": 2.209, "share_of_its_oxygens_on_Si": 0.7, "share_of_its_oxygens_on_Hf": 0.4}, "Nd": {"effective_coordination_number": 4.97, "oxygen_bond_angstrom": 2.363, "share_of_its_oxygens_on_Si": 0.35, "share_of_its_oxygens_on_Hf": 0.65}}, "Si_O_Si_bridges": 42, "oxygens_on_one_Si": 12, "O_O_bonds": 0}, "structure_from_the_learned_potentials": {"cell_angstrom": [10.5, 10.5, 30.0], "elements": "O Si O Si O O Si Si O Si O Si O O O O Si O O O O Si Si O O O Si O O O O O Si O O O O Si O O O O Si O O Si Si Si O O O Si O O Si O O O O O O Si Si O O O O O Si Si Si Si O Hf O O Hf O O O Hf Hf O O O Hf O Hf O Hf O O Hf O O O O Hf O O O O O Hf Hf O O Hf Hf O O Hf Hf O Hf O O Hf O O O O O O O O Hf O Hf O Hf O O O O O O Hf O O O Hf Hf Hf O O Nd Nd Dy Dy O O O O Nd O O O O Nd O O Nd Nd", "tags": "00111000011111000101011110011001010101110110101111110011011000000000001111222222211212111121222212111111212122222222212111122221112212121111211111111111111111111111", "positions_angstrom": [[10.264, 2.8, 5.685], [2.263, 7.018, 7.229], [7.548, 4.125, 11.847], [7.347, 0.16, 12.502], [4.66, 8.849, 10.189], [3.798, 2.827, 8.474], [10.419, 5.594, 7.725], [8.931, 3.667, 6.194], [3.517, 6.931, 6.226], [4.294, 7.434, 15.015], [4.761, 1.127, 10.456], [3.561, 2.15, 9.958], [8.762, 6.222, 10.824], [2.299, 1.136, 10.208], [2.628, 7.058, 8.81], [5.298, 7.05, 8.05], [6.586, 6.3, 8.642], [0.725, 9.614, 17.034], [7.691, 7.498, 8.707], [6.155, 0.147, 13.564], [1.378, 5.684, 7.046], [9.912, 9.128, 11.93], [9.38, 5.323, 15.959], [8.984, 2.527, 10.127], [0.382, 10.381, 11.441], [4.754, 1.205, 6.533], [3.985, 2.627, 6.87], [6.803, 10.158, 11.026], [2.019, 4.832, 12.74], [5.816, 10.239, 8.503], [1.142, 0.468, 6.315], [2.026, 10.199, 14.756], [9.658, 3.0, 8.755], [9.635, 5.879, 14.435], [2.437, 2.69, 6.321], [3.612, 2.636, 13.42], [10.167, 6.987, 8.501], [7.284, 5.602, 11.314], [3.409, 3.414, 10.923], [8.666, 9.716, 12.81], [7.506, 3.908, 5.407], [2.279, 8.888, 10.722], [5.521, 10.218, 10.072], [3.308, 9.922, 7.625], [9.989, 3.476, 12.382], [5.055, 7.336, 6.463], [1.473, 10.238, 10.247], [9.037, 7.377, 9.609], [6.333, 5.555, 10.021], [7.962, 1.667, 12.408], [9.383, 8.675, 10.434], [4.787, 6.456, 12.364], [1.452, 8.335, 6.721], [1.031, 9.946, 8.722], [3.365, 7.842, 10.087], [4.602, 4.901, 12.818], [5.306, 8.948, 6.239], [3.859, 6.632, 11.033], [4.279, 7.618, 13.362], [5.923, 6.235, 5.597], [10.247, 4.506, 8.907], [1.723, 9.815, 7.3], [6.281, 4.722, 6.168], [6.855, 5.044, 7.658], [4.933, 3.802, 6.24], [8.547, 2.899, 7.576], [9.44, 5.187, 6.503], [0.447, 2.175, 8.17], [0.943, 2.064, 6.6], [4.836, 10.209, 7.198], [3.292, 3.917, 12.481], [8.689, 2.915, 11.701], [0.451, 2.547, 20.437], [0.708, 9.351, 19.078], [0.599, 6.409, 24.529], [0.594, 8.851, 24.591], [9.348, 2.463, 24.168], [2.344, 6.458, 22.571], [4.094, 6.408, 24.528], [2.346, 1.211, 22.587], [2.344, 7.704, 24.16], [4.104, 4.331, 18.879], [1.208, 1.96, 16.768], [9.345, 9.183, 22.778], [7.749, 2.483, 20.56], [5.847, 2.463, 24.168], [4.12, 0.33, 20.855], [5.798, 0.031, 16.536], [5.696, 8.264, 18.911], [2.306, 6.65, 20.393], [5.842, 6.462, 22.57], [0.27, 7.686, 20.091], [0.598, 5.045, 23.052], [2.345, 3.929, 22.771], [7.596, 8.851, 24.593], [0.596, 3.607, 24.587], [7.552, 10.436, 20.912], [9.345, 7.707, 24.161], [6.935, 1.706, 16.249], [4.103, 7.856, 20.802], [5.777, 5.69, 18.678], [9.557, 3.715, 16.181], [4.048, 9.967, 17.438], [9.342, 6.261, 20.472], [4.096, 10.297, 23.069], [0.605, 10.488, 20.902], [9.348, 6.459, 22.574], [2.38, 0.4, 16.597], [7.597, 10.299, 23.071], [5.847, 3.933, 22.774], [7.597, 1.165, 24.546], [2.346, 2.46, 24.169], [0.596, 10.297, 23.069], [9.349, 3.929, 22.769], [7.599, 5.045, 23.05], [0.599, 1.164, 24.545], [4.094, 8.849, 24.589], [9.365, 1.358, 20.342], [4.097, 1.163, 24.544], [7.414, 9.247, 17.037], [5.432, 3.082, 19.729], [7.468, 5.35, 20.966], [9.25, 2.236, 18.435], [5.847, 9.187, 22.781], [7.599, 3.608, 24.583], [5.846, 1.215, 22.587], [5.845, 7.705, 24.16], [2.768, 2.898, 19.276], [7.509, 9.396, 19.093], [7.847, 7.647, 19.984], [4.095, 5.045, 23.052], [2.345, 9.184, 22.778], [9.341, 10.23, 18.938], [9.347, 1.21, 22.588], [6.071, 0.396, 18.746], [7.594, 6.41, 24.524], [7.853, 5.629, 16.482], [2.143, 1.52, 20.508], [0.692, 5.347, 20.964], [4.669, 3.722, 17.076], [4.095, 3.606, 24.585], [6.028, 1.442, 20.53], [4.014, 9.366, 19.372], [5.84, 6.7, 20.44], [9.289, 5.034, 18.969], [0.044, 6.136, 16.769], [7.452, 3.832, 18.519], [5.356, 3.324, 15.137], [6.379, 7.105, 16.944], [0.049, 5.531, 12.569], [2.425, 8.214, 19.002], [2.776, 7.437, 15.491], [5.107, 6.108, 15.453], [0.123, 7.923, 12.713], [0.711, 3.951, 18.26], [2.474, 5.541, 18.742], [2.225, 0.26, 18.94], [4.121, 5.329, 20.841], [4.258, 1.094, 15.543], [0.69, 7.914, 15.318], [5.245, 8.661, 15.561], [6.435, 6.59, 12.275], [3.761, 0.255, 13.453], [9.435, 1.394, 16.408]]}, "structure_after_r2SCAN": {"cell_angstrom": [10.5, 10.5, 30.0], "elements": "O Si O Si O O Si Si O Si O Si O O O O Si O O O O Si Si O O O Si O O O O O Si O O O O Si O O O O Si O O Si Si Si O O O Si O O Si O O O O O O Si Si O O O O O Si Si Si Si O Hf O O Hf O O O Hf Hf O O O Hf O Hf O Hf O O Hf O O O O Hf O O O O O Hf Hf O O Hf Hf O O Hf Hf O Hf O O Hf O O O O O O O O Hf O Hf O Hf O O O O O O Hf O O O Hf Hf Hf O O Nd Nd Dy Dy O O O O Nd O O O O Nd O O Nd Nd", "tags": "00111000011111000101011110011001010101110110101111110011011000000000001111222222211212111121222212111111212122222222212111122221112212121111211111111111111111111111", "positions_angstrom": [[10.264, 2.8, 5.685], [2.263, 7.018, 7.229], [7.533, 4.117, 11.832], [7.355, 0.16, 12.463], [4.646, 8.873, 10.19], [3.798, 2.827, 8.474], [10.419, 5.594, 7.725], [8.931, 3.667, 6.194], [3.517, 6.931, 6.226], [4.36, 7.456, 14.996], [4.776, 1.135, 10.466], [3.572, 2.152, 9.965], [8.766, 6.207, 10.805], [2.315, 1.127, 10.196], [2.628, 7.058, 8.81], [5.298, 7.05, 8.05], [6.586, 6.3, 8.642], [0.725, 9.623, 16.975], [7.691, 7.498, 8.707], [6.142, 0.126, 13.489], [1.378, 5.684, 7.046], [9.931, 9.137, 11.946], [9.452, 5.358, 15.965], [8.977, 2.524, 10.114], [0.38, 10.396, 11.431], [4.754, 1.205, 6.533], [3.985, 2.627, 6.87], [6.842, 10.159, 10.974], [2.048, 4.836, 12.735], [5.816, 10.239, 8.503], [1.142, 0.468, 6.315], [2.102, 10.151, 14.739], [9.658, 3.0, 8.755], [9.669, 5.912, 14.429], [2.437, 2.69, 6.321], [3.658, 2.668, 13.426], [10.167, 6.987, 8.501], [7.29, 5.598, 11.309], [3.421, 3.412, 10.928], [8.662, 9.715, 12.787], [7.506, 3.908, 5.407], [2.257, 8.872, 10.712], [5.527, 10.226, 10.072], [3.308, 9.922, 7.625], [9.987, 3.518, 12.337], [5.055, 7.336, 6.463], [1.475, 10.237, 10.249], [9.039, 7.372, 9.613], [6.34, 5.547, 10.014], [7.972, 1.663, 12.376], [9.422, 8.652, 10.449], [4.815, 6.477, 12.362], [1.452, 8.335, 6.721], [1.031, 9.946, 8.722], [3.366, 7.846, 10.093], [4.64, 4.918, 12.796], [5.306, 8.948, 6.239], [3.89, 6.641, 11.022], [4.313, 7.652, 13.34], [5.923, 6.235, 5.597], [10.247, 4.506, 8.907], [1.723, 9.815, 7.3], [6.281, 4.722, 6.168], [6.855, 5.044, 7.658], [4.933, 3.802, 6.24], [8.547, 2.899, 7.576], [9.44, 5.187, 6.503], [0.447, 2.175, 8.17], [0.943, 2.064, 6.6], [4.836, 10.209, 7.198], [3.33, 3.936, 12.484], [8.688, 2.925, 11.688], [0.485, 2.656, 20.371], [0.712, 9.447, 19.045], [0.625, 6.538, 24.495], [0.62, 8.98, 24.557], [9.375, 2.592, 24.134], [2.371, 6.588, 22.537], [4.12, 6.537, 24.494], [2.372, 1.34, 22.553], [2.371, 7.834, 24.126], [4.122, 4.414, 18.858], [1.194, 1.973, 16.778], [9.371, 9.312, 22.744], [7.758, 2.588, 20.601], [5.874, 2.592, 24.134], [4.14, 0.445, 20.809], [5.821, 0.067, 16.518], [5.724, 8.395, 18.892], [2.322, 6.727, 20.353], [5.868, 6.592, 22.536], [0.278, 7.814, 20.075], [0.624, 5.175, 23.018], [2.372, 4.058, 22.737], [7.623, 8.98, 24.559], [0.622, 3.737, 24.553], [7.585, 10.537, 20.868], [9.372, 7.836, 24.127], [6.962, 1.717, 16.087], [4.125, 7.978, 20.782], [5.787, 5.817, 18.654], [9.652, 3.757, 16.161], [4.057, 10.042, 17.406], [9.389, 6.387, 20.447], [4.122, 10.427, 23.035], [0.617, 10.603, 20.859], [9.375, 6.588, 22.54], [2.38, 0.436, 16.564], [7.623, 10.428, 23.037], [5.874, 4.063, 22.74], [7.623, 1.295, 24.512], [2.373, 2.59, 24.135], [0.622, 10.427, 23.035], [9.376, 4.058, 22.735], [7.626, 5.174, 23.016], [0.626, 1.293, 24.511], [4.12, 8.978, 24.555], [9.382, 1.485, 20.322], [4.123, 1.292, 24.51], [7.45, 9.315, 17.006], [5.441, 3.205, 19.778], [7.49, 5.45, 20.895], [9.202, 2.419, 18.468], [5.873, 9.316, 22.747], [7.626, 3.737, 24.549], [5.873, 1.344, 22.553], [5.871, 7.834, 24.126], [2.788, 2.967, 19.204], [7.547, 9.503, 19.056], [7.879, 7.75, 19.922], [4.122, 5.174, 23.018], [2.371, 9.313, 22.744], [9.367, 10.392, 18.842], [9.373, 1.339, 22.554], [6.126, 0.516, 18.681], [7.62, 6.54, 24.49], [7.948, 5.687, 16.531], [2.166, 1.612, 20.459], [0.725, 5.471, 20.948], [4.782, 3.792, 17.11], [4.122, 3.735, 24.551], [6.042, 1.537, 20.493], [4.014, 9.453, 19.346], [5.853, 6.835, 20.411], [9.391, 5.173, 18.951], [0.154, 6.161, 16.726], [7.487, 4.048, 18.727], [5.392, 3.318, 15.159], [6.448, 7.148, 16.929], [0.083, 5.553, 12.583], [2.431, 8.303, 18.984], [2.859, 7.373, 15.496], [5.239, 6.153, 15.385], [0.158, 7.97, 12.765], [0.725, 3.998, 18.219], [2.469, 5.595, 18.721], [2.228, 0.335, 18.888], [4.14, 5.456, 20.801], [4.276, 1.168, 15.531], [0.793, 7.93, 15.32], [5.268, 8.709, 15.547], [6.462, 6.612, 12.255], [3.817, 0.34, 13.485], [9.395, 1.473, 16.524]]}, "notes_on_the_results": {"known_limit": "Where our DFT code holds a lanthanide's 4f shell in the core, it uses pslibrary's PAW files with an added f projector. That projector was set by agreement with VASP, so a repeat in VASP isn't wholly independent. "}, "run_times": ["melt and quench of 2 cells with the learned potential PET-MAD, 64 runs (164 atoms): 2,217 to 6,336 s each on 4 vCPUs (AMD EPYC, Intel Xeon).", "r²SCAN relaxation in our DFT code, 128 runs (164 atoms): 153 to 1,060 s each on 16 vCPUs (AMD EPYC, Intel Xeon).", "HSE06 single point in our DFT code, 4 runs (164 atoms): 430 to 1,171 s each on 16 vCPUs (AMD EPYC, Intel Xeon)."]}